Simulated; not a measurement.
{"formula": "RbMn(PO4)2", "space_group": "P-1", "property": "band gap", "method": {"name": "HSE06, without phonons or spin–orbit coupling", "program": "dft", "known_error": "In our tests on 44 magnetic insulators of 3d metals, HSE06 missed the measured gap, mostly an edge of absorption, by 0.7 eV on average, and was usually too wide."}, "notes": ["The least direct gap is taken within one spin.", "HSE06 can hold up moments and open a false gap in a compound that is really a metal, as many with one d electron or a mixed valence are.", "Coordinates of k are in the reciprocal axes of the conventional cell.", "The remaining notes are on the crystal's structure and ground state.", "r²SCAN+U can choose the wrong magnetic order, or give one to a crystal that really has none."], "values": {"band_gap_eV": 0.67, "gap_type": "indirect, but nearly direct", "valence_top_at": "zone-boundary point k = (0.5, 0.5, 0)", "conduction_bottom_at": "zone-boundary point k = (0, 0, 0.5)", "least_direct_gap_eV": 0.69, "least_direct_gap_at": "zone-boundary point k = (0, 0, 0.5)", "sizes_of_the_largest_moments_within_atomic_spheres_μB": {"Mn": 2.61, "O": 0.27}}, "structure": {"cell": {"a": 4.713, "b": 4.751, "c": 8.533, "alpha": 87.01, "beta": 88.11, "gamma": 60.48}, "sites": [["Rb", "1a", 0, 0, 0], ["Mn", "1b", 0, 0, 0.5], ["P", "2i", 0.3515, 0.35, 0.3106], ["O", "2i", 0.0698, 0.679, 0.3594], ["O", "2i", 0.3186, 0.693, 0.6376], ["O", "2i", 0.3226, 0.0595, 0.3915], ["O", "2i", 0.337, 0.3174, 0.1374]], "relaxed_in": "r²SCAN+U (U = 1.7 eV on Mn)", "starting_structure": "a calculated one from the Open Quantum Materials Database"}, "ground_state": {"method": "r²SCAN+U", "program": "dft", "energy_above_hull_meV_per_atom": 92, "band_gap_eV": 0.2, "magnetic_order": "ferromagnetic"}, "notes_on_the_results": {"notes": ["Both edges belong to the majority spin.", "The remaining notes are on the crystal's structure and ground state.", "The crystal's relaxation began in space group P-3 with 12 atoms in the primitive cell, and didn't keep that symmetry."]}, "run_times": {"this_property": ["HSE06 single point with band energies, 3 runs (12 atoms, 60 k-points, spin-polarised): from 33 s (bands at 10 k-points) to 52 s (bands at 7 k-points) on 16 vCPUs (Intel Xeon), summing to 2.0 min.", "PBEsol+U single point, 6 runs (12 atoms, 18 k-points, spin-polarised): 5 to 9 s each on 4 vCPUs (Intel Xeon), summing to 46 s.", "PBEsol+U search for the lowest filling of the orbitals (12 atoms, 18 k-points, spin-polarised, light settings): 10 s on 4 vCPUs (Intel Xeon).", "Together these used 35 vCPU-minutes."]}}